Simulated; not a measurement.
{"material": "amorphous SiO₂/largely crystalline HfO₂ with an oxide layer of 50% Al and 50% Ba", "family": "dipole layers between amorphous silica and largely crystalline hafnia", "design": {"dopant": "Ba", "codopant": "Al", "share": 50}, "added_cations_1e14_per_cm2": {"Al": 3.63, "Ba": 3.63}, "method": "Learned potentials made this structure. NEP89 quenched the two films, and PET-MAD relaxed them, and then, with every mass set to 25 u, melted the middle of the stack at 5000 K, held it at 3200 K for 4.5 ps, cooled it to 1400 K in 9 ps and then to 100 K, and relaxed it. r²SCAN at 500 eV (PAW, Γ point, dipole correction) then relaxed it for up to 12 steps, towards 0.12 eV/Å. Atoms tagged 0 stayed where the potentials put them, and those tagged 2 moved as one body. The undoped stacks' and crystalline oxides' values were calculated beforehand in the DFT code, with the same PAW files. A threshold shift is the vacuum step of a blank, which is the same stack with a layer of HfO₂, less this stack's.", "check_against_measurements": "This method missed its check: for six elements, differences between mean shifts were 0.32 V off, where 0.25 was allowed and predicting no change gives 0.44. That supports a large change's direction, and not its size. The other quantities are unchecked. Measured with Al alone, in other stacks: +40 mV for each 10¹⁴/cm² (Suarez-Segovia et al., IEEE Electron Device Letters), and +0.12 V for 0.56 nm of its oxide (Zheng et al., IEEE Transactions on Electron Devices, 2022). No measured shift was compared for Ba.", "limits": "There is no silicon channel, gate metal or fixed charge, and the layer was put at the interface by hand. The potentials have no explicit long-range electrostatics. PET-MAD's energies favour large dipoles more than r²SCAN's do, so it probably exaggerates differences between layers. The slab's free faces can set its gap. The melt's height is fixed by an assumed volume for each oxide, which the added thickness mostly repeats.", "note": "This is one small glass. Its step scatters from glass to glass by 0.6 to 1.2 V, depending on the layer, so only the mean of many is a prediction. A state's shares are as the DFT code divides it among the atoms, and another division would give other shares.", "zero_of_the_shifts": "The blank only adds HfO₂ to HfO₂, which should shift nothing, yet its vacuum step lies 0.26 ± 0.05 V from that of the stack with no layer, for an unknown cause. So the zero of these shifts is unsure by about that much, and those from the blank were mostly more negative than the measured ones.", "threshold_shift_of_all_cells_V": {"mean": -0.695, "standard_error": 0.081, "cells": 128, "mean_from_the_stack_with_no_layer": -0.43}, "r2SCAN": {"vacuum_step_hafnia_less_silica_eV": 0.371, "slab_gap_eV": 4.026, "highest_filled_state_shares": {"Si": 0.0, "O": 0.95, "Hf": 0.05, "Ba": 0.0, "Al": 0.0}, "lowest_empty_state_shares": {"Si": 0.25, "O": 0.7, "Hf": 0.01, "Ba": 0.04, "Al": 0.0}, "threshold_shift_V": -1.79, "largest_force_left_eV_per_angstrom": 0.099, "dopants": {"Al": {"effective_coordination_number": 4.25, "oxygen_bond_angstrom": 1.804, "share_of_its_oxygens_on_Si": 0.71, "share_of_its_oxygens_on_Hf": 0.29}, "Ba": {"effective_coordination_number": 5.87, "oxygen_bond_angstrom": 2.719, "share_of_its_oxygens_on_Si": 0.79, "share_of_its_oxygens_on_Hf": 0.33}}, "Si_O_Si_bridges": 38, "oxygens_on_one_Si": 20, "O_O_bonds": 0}, "structure_from_the_learned_potentials": {"cell_angstrom": [10.5, 10.5, 29.0], "elements": "Si O O Si Si Si Si O O Si Si O Si O O O O O O Si O O Si O O O O Si O Si O Si O O O O O O Si O O O Si O Si O Si Si O Si O Si Si O O Si O O O O O O O Si O Si O O O O O O O O O Hf Hf Hf O O O Hf O Hf O Hf O Hf Hf Hf O O O Hf O O Hf Hf O O Hf Hf O O O Hf O O Hf O O Hf O O O O O Hf Hf O O Hf O O Hf O O Hf Hf O O O O O O O O O O O Hf O O O Ba Ba O Al O O O Ba O O Al Al O Al Ba O O O", "tags": "000110000011010101110110011001011111011101001111100011011110010010101010121212222212222122112112112121211122111211212122112212222111211211211122111111111111111111", "positions_angstrom": [[0.76, 0.581, 5.844], [4.452, 4.374, 8.01], [8.65, 3.185, 6.733], [4.692, 4.371, 11.908], [10.031, 3.616, 10.395], [4.683, 7.5, 6.543], [5.706, 1.906, 5.936], [0.191, 9.733, 6.55], [2.17, 0.05, 5.191], [8.631, 1.666, 6.144], [6.171, 9.776, 10.768], [3.089, 8.171, 10.394], [9.533, 9.768, 7.693], [10.385, 9.494, 13.919], [4.379, 6.017, 5.93], [0.683, 4.29, 11.207], [1.183, 1.844, 6.769], [1.006, 6.908, 14.262], [10.238, 2.047, 9.988], [9.551, 0.252, 13.389], [5.341, 3.475, 5.672], [5.532, 9.98, 9.219], [7.714, 4.279, 12.526], [3.704, 10.429, 7.446], [3.813, 7.754, 7.899], [6.062, 0.885, 11.278], [0.738, 8.153, 11.667], [9.352, 4.511, 7.337], [2.787, 3.875, 6.033], [1.741, 6.892, 15.724], [4.206, 8.718, 5.553], [10.09, 2.947, 16.619], [9.886, 10.028, 9.234], [7.438, 3.143, 13.615], [10.056, 1.754, 13.769], [5.138, 9.927, 14.241], [7.197, 1.58, 5.393], [5.192, 8.967, 11.816], [3.143, 4.486, 9.075], [7.58, 9.144, 10.725], [8.646, 0.603, 7.386], [3.949, 4.585, 10.463], [1.56, 3.396, 6.98], [2.054, 3.38, 8.526], [2.684, 7.459, 8.972], [3.34, 6.664, 15.636], [1.586, 8.851, 10.503], [4.53, 1.426, 11.337], [1.223, 8.218, 8.974], [7.62, 7.162, 7.692], [9.89, 1.242, 5.151], [4.726, 0.668, 8.476], [4.198, 9.592, 12.965], [4.393, 2.81, 12.15], [8.622, 8.436, 7.689], [10.354, 0.504, 10.43], [7.173, 6.547, 9.094], [1.403, 10.465, 10.603], [8.299, 5.649, 13.071], [9.582, 4.357, 8.933], [0.354, 4.46, 6.701], [1.065, 5.588, 16.461], [4.675, 0.869, 5.216], [4.265, 4.461, 6.385], [9.506, 0.224, 11.762], [3.661, 10.243, 5.821], [2.382, 5.882, 8.894], [8.454, 5.859, 7.108], [3.619, 0.453, 12.218], [5.608, 1.663, 7.553], [8.576, 3.724, 11.198], [6.298, 7.531, 6.805], [10.15, 5.12, 20.175], [6.508, 1.602, 23.847], [7.454, 8.648, 19.738], [5.07, 1.601, 22.321], [4.558, 5.242, 15.151], [10.326, 5.096, 22.317], [6.183, 10.35, 22.034], [8.953, 5.095, 23.785], [3.657, 6.856, 21.842], [10.32, 1.6, 22.318], [1.137, 2.602, 16.535], [5.068, 8.602, 22.327], [3.655, 10.354, 21.839], [7.656, 10.349, 23.419], [8.915, 3.341, 21.834], [3.719, 6.715, 19.715], [7.658, 6.848, 23.42], [7.659, 3.346, 23.417], [9.103, 1.65, 16.387], [1.39, 8.265, 16.496], [3.697, 8.606, 23.799], [5.7, 1.732, 18.141], [4.98, 5.228, 20.103], [8.909, 6.851, 21.835], [3.768, 10.456, 19.612], [8.835, 10.306, 19.788], [1.256, 8.601, 23.846], [7.625, 5.188, 19.931], [2.406, 6.851, 23.424], [8.774, 3.483, 19.744], [6.192, 3.349, 22.026], [9.596, 9.95, 17.891], [7.219, 9.264, 16.415], [0.786, 5.443, 18.48], [0.942, 3.348, 22.026], [6.514, 5.097, 23.847], [2.927, 3.166, 17.35], [5.104, 1.432, 20.148], [4.859, 6.896, 18.077], [2.408, 3.348, 23.42], [5.044, 10.099, 18.058], [1.847, 7.087, 19.107], [0.935, 6.85, 22.033], [4.629, 8.542, 20.105], [0.933, 10.352, 22.033], [8.625, 6.936, 19.694], [2.404, 10.352, 23.423], [8.949, 8.6, 23.79], [7.392, 6.76, 18.009], [6.167, 8.466, 18.175], [3.699, 1.601, 23.796], [3.664, 3.347, 21.838], [6.168, 5.076, 18.36], [6.184, 6.851, 22.036], [1.262, 5.098, 23.846], [10.32, 8.601, 22.319], [5.075, 5.098, 22.323], [3.402, 3.726, 15.457], [1.934, 9.945, 19.187], [10.052, 8.622, 20.181], [8.905, 10.351, 21.832], [2.526, 4.544, 18.734], [9.686, 1.637, 20.134], [6.509, 8.6, 23.849], [3.519, 1.492, 18.119], [9.474, 3.794, 15.367], [1.256, 1.604, 23.848], [7.435, 0.594, 18.633], [0.71, 8.728, 18.299], [9.893, 3.794, 18.013], [3.702, 5.099, 23.791], [8.949, 1.595, 23.792], [1.258, 3.863, 13.711], [8.668, 6.395, 15.595], [6.285, 4.583, 11.664], [8.567, 2.294, 14.653], [7.175, 3.183, 18.576], [8.054, 0.383, 14.178], [6.579, 1.22, 16.257], [8.864, 7.18, 10.976], [4.132, 1.608, 9.713], [4.915, 3.597, 17.651], [6.528, 10.377, 15.098], [8.166, 0.27, 17.037], [2.87, 8.803, 13.372], [1.177, 8.425, 13.369], [6.775, 3.956, 9.184], [9.934, 6.979, 18.153], [4.222, 5.236, 13.147], [6.244, 5.327, 16.132]]}, "structure_after_r2SCAN": {"cell_angstrom": [10.5, 10.5, 29.0], "elements": "Si O O Si Si Si Si O O Si Si O Si O O O O O O Si O O Si O O O O Si O Si O Si O O O O O O Si O O O Si O Si O Si Si O Si O Si Si O O Si O O O O O O O Si O Si O O O O O O O O O Hf Hf Hf O O O Hf O Hf O Hf O Hf Hf Hf O O O Hf O O Hf Hf O O Hf Hf O O O Hf O O Hf O O Hf O O O O O Hf Hf O O Hf O O Hf O O Hf Hf O O O O O O O O O O O Hf O O O Ba Ba O Al O O O Ba O O Al Al O Al Ba O O O", "tags": "000110000011010101110110011001011111011101001111100011011110010010101010121212222212222122112112112121211122111211212122112212222111211211211122111111111111111111", "positions_angstrom": [[0.76, 0.581, 5.844], [4.452, 4.374, 8.01], [8.65, 3.185, 6.733], [4.706, 4.364, 11.893], [10.056, 3.632, 10.39], [4.683, 7.5, 6.543], [5.706, 1.906, 5.936], [0.191, 9.733, 6.55], [2.17, 0.05, 5.191], [8.631, 1.666, 6.144], [6.197, 9.793, 10.742], [3.102, 8.18, 10.382], [9.533, 9.768, 7.693], [10.467, 9.583, 13.899], [4.379, 6.017, 5.93], [0.718, 4.326, 11.162], [1.183, 1.844, 6.769], [1.025, 6.947, 14.212], [10.277, 2.07, 9.966], [9.598, 0.314, 13.361], [5.341, 3.475, 5.672], [5.548, 9.987, 9.2], [7.721, 4.296, 12.492], [3.704, 10.429, 7.446], [3.813, 7.754, 7.899], [6.069, 0.898, 11.255], [0.757, 8.2, 11.654], [9.352, 4.511, 7.337], [2.787, 3.875, 6.033], [1.778, 6.913, 15.668], [4.206, 8.718, 5.553], [10.092, 3.038, 16.555], [9.91, 10.045, 9.219], [7.435, 3.152, 13.566], [10.059, 1.831, 13.709], [5.183, 9.947, 14.193], [7.197, 1.58, 5.393], [5.226, 8.969, 11.782], [3.141, 4.485, 9.078], [7.617, 9.187, 10.688], [8.646, 0.603, 7.386], [3.957, 4.59, 10.455], [1.56, 3.396, 6.98], [2.054, 3.38, 8.526], [2.689, 7.456, 8.972], [3.367, 6.625, 15.56], [1.606, 8.872, 10.481], [4.534, 1.43, 11.319], [1.231, 8.218, 8.964], [7.62, 7.162, 7.692], [9.89, 1.242, 5.151], [4.726, 0.668, 8.476], [4.235, 9.591, 12.936], [4.382, 2.809, 12.136], [8.622, 8.436, 7.689], [10.393, 0.528, 10.403], [7.186, 6.555, 9.101], [1.445, 10.49, 10.545], [8.266, 5.688, 13.015], [9.582, 4.357, 8.933], [0.354, 4.46, 6.701], [1.076, 5.624, 16.393], [4.675, 0.869, 5.216], [4.265, 4.461, 6.385], [9.556, 0.246, 11.734], [3.661, 10.243, 5.821], [2.384, 5.88, 8.885], [8.454, 5.859, 7.108], [3.631, 0.433, 12.176], [5.608, 1.663, 7.553], [8.602, 3.741, 11.181], [6.298, 7.531, 6.805], [10.144, 5.222, 20.098], [6.502, 1.72, 23.769], [7.49, 8.764, 19.671], [5.064, 1.719, 22.244], [4.609, 5.209, 15.128], [10.319, 5.215, 22.239], [6.176, 10.468, 21.957], [8.947, 5.213, 23.708], [3.65, 6.975, 21.764], [10.314, 1.719, 22.241], [1.134, 2.682, 16.441], [5.061, 8.72, 22.249], [3.648, 10.472, 21.761], [7.649, 10.468, 23.342], [8.908, 3.459, 21.756], [3.735, 6.854, 19.644], [7.652, 6.967, 23.342], [7.652, 3.464, 23.34], [9.134, 1.723, 16.328], [1.467, 8.295, 16.437], [3.69, 8.724, 23.721], [5.724, 1.836, 18.06], [4.962, 5.345, 20.014], [8.902, 6.969, 21.757], [3.794, 10.563, 19.536], [8.869, 10.414, 19.711], [1.25, 8.72, 23.769], [7.627, 5.295, 19.859], [2.399, 6.969, 23.346], [8.773, 3.588, 19.679], [6.185, 3.467, 21.948], [9.627, 10.024, 17.808], [7.252, 9.34, 16.36], [0.798, 5.513, 18.42], [0.935, 3.467, 21.948], [6.508, 5.215, 23.769], [2.928, 3.215, 17.261], [5.127, 1.547, 20.056], [4.858, 7.016, 18.0], [2.401, 3.467, 23.343], [5.091, 10.22, 17.989], [1.854, 7.148, 19.044], [0.928, 6.969, 21.956], [4.674, 8.66, 20.025], [0.926, 10.47, 21.955], [8.644, 7.036, 19.621], [2.397, 10.47, 23.345], [8.942, 8.719, 23.712], [7.395, 6.87, 17.96], [6.179, 8.569, 18.137], [3.692, 1.72, 23.718], [3.657, 3.466, 21.76], [6.174, 5.176, 18.304], [6.177, 6.97, 21.958], [1.255, 5.216, 23.769], [10.313, 8.72, 22.241], [5.068, 5.216, 22.245], [3.418, 3.702, 15.344], [1.974, 10.02, 19.085], [10.084, 8.725, 20.097], [8.898, 10.47, 21.755], [2.486, 4.548, 18.655], [9.702, 1.751, 20.058], [6.502, 8.718, 23.772], [3.538, 1.567, 18.039], [9.459, 3.871, 15.303], [1.25, 1.722, 23.77], [7.475, 0.71, 18.557], [0.742, 8.8, 18.223], [9.885, 3.88, 17.942], [3.696, 5.218, 23.714], [8.942, 1.714, 23.714], [1.254, 3.976, 13.731], [8.664, 6.5, 15.58], [6.296, 4.541, 11.614], [8.572, 2.347, 14.622], [7.169, 3.288, 18.512], [8.099, 0.405, 14.125], [6.63, 1.307, 16.16], [8.9, 7.203, 10.971], [4.126, 1.61, 9.699], [4.917, 3.712, 17.524], [6.564, 10.434, 15.047], [8.198, 0.346, 16.974], [2.916, 8.8, 13.346], [1.217, 8.472, 13.354], [6.784, 3.965, 9.176], [9.948, 7.059, 18.064], [4.281, 5.26, 13.12], [6.303, 5.42, 16.076]]}, "run_times": ["melt and quench of 2 cells with the learned potential PET-MAD, 64 runs (162 atoms): 2,515 to 5,271 s each on 4 vCPUs (AMD EPYC, Intel Xeon).", "r²SCAN relaxation, 128 runs (162 atoms): 84 to 915 s each on 16 vCPUs (AMD EPYC, Intel Xeon).", "HSE06 single point, 4 runs (162 atoms): 379 to 1,149 s each on 16 vCPUs (AMD EPYC, Intel Xeon)."]}